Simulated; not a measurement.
{"formula": "AcSiBO5", "space_group": "P3_121", "property": "refractive index and optical absorption", "method": {"name": "r²SCAN by independent particles, moved to HSE06's gap, without excitons, local fields, phonons or spin–orbit coupling", "program": "dft", "known_error": "In our tests on 54 crystals with direct gaps over 1.2 eV, it missed the refractive index measured below the gap by 3% on average, while Abbe numbers were about a quarter too high, and absorption near the edge was often only half the measured."}, "notes": ["The onsets share the error of HSE06's gap. In our tests on 19 crystals other than halides to which it gave over 6 eV, HSE06 missed the measured gap, mostly an edge of absorption, by 0.65 eV on average, and was usually too narrow.", "The remaining notes are on the crystal's structure and ground state.", "The gap in r²SCAN is typically 20 to 30% too narrow, by our tests."], "values": {"refractive_index_at_long_wavelengths": 1.74, "electronic_permittivity": 3.02, "refractive_index_at_589_nm": 1.75, "refractive_index_at_589_nm_by_polarisation": {"across c": 1.75, "along c": 1.76}, "birefringence_at_long_wavelengths": 0.015, "birefringence_at_589_nm": 0.015, "abbe_number": 76, "onset_of_direct_absorption_at_1_per_μm_eV": 7.75, "onset_above_band_gap_eV": 0.79, "onset_of_direct_absorption_at_10_per_μm_eV": 8.51, "direct_absorption_at_589_nm_per_μm": 0, "efficiency_of_an_ideal_solar_cell_0.5_μm_thick_by_direct_absorption_percent": 0.0}, "structure": {"cell": {"a": 6.989, "c": 6.886}, "sites": [["Ac", "3a", 0.3949, 0, "1/3"], ["Si", "3b", 0.4086, 0, "5/6"], ["B", "3a", 0.8935, 0, "1/3"], ["O", "3b", 0.9633, 0, "5/6"], ["O", "6c", 0.1377, 0.5949, 0.3253], ["O", "6c", 0.1484, 0.3359, 0.029]], "relaxed_in": "r²SCAN", "starting_structure": "a guess, made by putting other elements into another crystal's structure, and relaxing or resizing it with learned potentials"}, "ground_state": {"method": "r²SCAN", "program": "dft", "energy_above_hull_meV_per_atom": 0, "magnetic_order": "none"}, "notes_on_the_results": {"notes": ["Every transition is moved up by 1.07 eV, which makes the least direct gap 6.96 eV, as in HSE06. That is also its band gap.", "The transition across r²SCAN's least direct gap, at Γ, is weak: its Kane energy 2|p|²/m is 0.09 eV, as a mean over polarisations (0.00 across c and 0.28 along c). The first transition at that point whose mean Kane energy is 1 eV or more lies 1.16 eV higher.", "Direct absorption that is under 1 per μm, but can still matter in a thick piece, begins at the least direct gap of 6.96 eV.", "Some polarisation reaches 1 per μm at 7.69 eV, and at 8.15 eV all of them do, a spread of 0.46 eV. By axis, it is first reached at 7.69 eV across c and 8.15 eV along c.", "Up to 14 eV, the mean ε₂, smoothed by 0.1 eV, has a peak of 4.3 at 10.7 eV.", "The remaining notes are on the crystal's structure and ground state.", "The crystal's relaxation began in space group P3_1 with 24 atoms in the primitive cell, and ended within 0.03 Å of the higher symmetry of space group P3_121."]}, "run_times": {"this_property": ["HSE06 single point with band energies (24 atoms, 18 k-points, bands at 2 k-points): 34 s on 16 vCPUs (Intel Xeon).", "r²SCAN single point with independent-particle optics, 2 runs (24 atoms, 4×4×4 k-mesh): 2.0 min (1 k-point for the optics, 83 empty bands) and 26 min (106 empty bands, k·p interpolation between the k-points) on 4 vCPUs (Intel Xeon).", "Together these used 2.0 vCPU-hours."]}}